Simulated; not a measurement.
{"step": "cyclo[CH(O)CHCH2CH2CHCH]* → chd* + O*", "abbreviations": {"chd": "1,3-cyclohexadiene, C6H8"}, "face": "Rh(211)", "about": "Part of a network of reactions for the thermal atomic layer deposition of Rh on itself. The slab was cut from the crystal at rev-vdW-DF2's lattice (a = 3.811 Å), and is 8.4 Å thick, with its lowest 50% of atoms held. It has (111) terraces three atoms wide, between (100) steps. In rev-vdW-DF2's tests of this slab with Cl, CO and an adatom, a finer k-mesh than the energies' moved an energy of adsorption by up to 0.02 eV (1.3%), a wider cell (where the site was the same) by 0.006 eV (0.4%), and more held layers by 0.03 eV (1.7%), where the percentages are of those energies' mean size. The clean slab has no moment in rev-vdW-DF2, but r²SCAN+rVV10 has a magnetic state that is 2 meV an atom lower, which isn't used.", "method": "Plane-wave PAW DFT in our DFT code. rev-vdW-DF2 made the structures and vibrations, from starts that learned potentials proposed, and r²SCAN+rVV10, optB88-vdW and RPBE are single points on those structures. optB88-vdW is close kin to rev-vdW-DF2, so their agreement shows little, and RPBE has no dispersion, so it binds large fragments too weakly. A star marks what is adsorbed. Each fragment is alone in its cell on a clean face, where a film that grows is crowded and rough. Energies are electronic, with no zero-point energy unless they say so. The slab is Rh72, with its lowest 36 atoms held, in a cell of 1.07 nm² by 25 Å, with a dipole correction. Its k-mesh is 2×2 shifted for structures and 3×3 for energies, which are extrapolated from a Gaussian smearing of 0.2 eV. Each energy had a search for lower electronic states. rev-vdW-DF2's also tested for a magnet, and the other methods have spin only where it found one. Wavenumbers are with the slab held still, so by the reduced mass the stretch of a bond to one of its atoms is too low, by up to about half where that atom is much the lighter. Reactants and products are each at their lowest found, and apart, from runs that aren't among those timed here. Atoms count as bonded within 1.22 times the sum of their covalent radii plus 0.1 Å, and hollows of different stacking aren't told apart.", "search": "The learned potential PET-MAD began 18 scans and 40 guesses with the bonds half made, and refined the lowest, which it also tried at 24 other places. Another learned potential climbed from 32 copies of the lowest tops. DFT tried 2 of the lowest paths, and a lower one may exist. Moves between sites and conformers are taken to be faster than the step. One calculator jumped between all these structures, which is the likely cause of any warning on its trajectory's energy.", "known_errors": ["Against 15 barriers of small molecules on Ru, Rh, Ir and NiAl, derived from measurements (three are those of functionals that match molecular beams, one of them RPBE), the mean absolute error was 0.41 eV (46% of the mean size) in rev-vdW-DF2, 0.50 (55%) in r²SCAN+rVV10, 0.35 (39%) in optB88-vdW and 0.16 (18%) in RPBE. On average rev-vdW-DF2 put the 7 from the gas 0.56 eV (77%) too low, the 5 splittings on the surface 0.29 eV (31%) too low and the 3 recombinations 0.28 eV (22%) too high. In rev-vdW-DF2, 29 differences between them of over 0.2 eV (0.87 on average) were 58% off, and 86% had the right sign. So rev-vdW-DF2 missed our pass mark (0.2 eV and 25%, with differences under 50% off and 85% right in sign). RPBE met it. Trends between faces are barely tested. No measured case had a halogen, a precursor or a large ligand, or was on Mo or a silicide.", "A random 162 steps were searched again on PET-MAD alone, about three times as hard and from another seed. In rev-vdW-DF2 its top was over 0.1 eV lower (about 14% of a typical barrier) in 24, and that much higher in 11. Only 10 of the lower ones were converged saddles that lead to the products, and those were at most 0.5 eV lower.", "As a test of the program alone, VASP made r²SCAN+rVV10 single points on the same structures for 1099 steps of smaller fragments without spin. Its barriers differed from our DFT code's by a mean 0.004 eV (0.6% of their mean size), and by at most 0.03."], "outcome": "The top is a saddle that was converged on DFT's forces, with a negative curvature along its mode. DFT relaxations from its two sides gave the structures before and after it. Those could stop at 0.05 eV/Å, so either may be a shelf and no true minimum.", "top_above_the_reactants_eV": {"rev-vdW-DF2": 0.41, "r²SCAN+rVV10": 0.41, "optB88-vdW": 0.4, "RPBE": 0.51, "range": "0.11 eV, 25% of their mean size (0.01 eV without RPBE)"}, "reaction_energy_eV": {"rev-vdW-DF2": -1.4, "r²SCAN+rVV10": -1.41, "optB88-vdW": -1.41, "RPBE": -1.62, "range": "0.22 eV, 15% of their mean size (0.01 eV without RPBE)", "signs": "agree"}, "rates": {"about": "By transition-state theory, at kT/h over the highest in free energy of the top and the two sides, with no tunnelling, diffusion or count of equivalent paths. Where two fragments meet, a constant is per site, and is to be multiplied by both coverages. The adsorbate's atoms vibrate harmonically on a rigid slab, with imaginary modes and those under 50 cm⁻¹ raised to that, which understates the entropy of what is loosely bound.", "°C": [200, 300, 400], "forward": {"rev-vdW-DF2_zero_point_change_to_the_top_eV": 0.0, "rev-vdW-DF2_prefactor_over_the_top_at_300_°C_per_s": "5.9e+12", "log10_rate_constant_per_s": {"rev-vdW-DF2": [8.4, 9.2, 9.8], "r²SCAN+rVV10": [8.4, 9.2, 9.8], "optB88-vdW": [8.4, 9.2, 9.8], "RPBE": [7.3, 8.3, 9.0], "range": [1.1, 0.9, 0.8], "range_without_RPBE": [0.0, 0.0, 0.0]}}, "backward": {"rev-vdW-DF2_zero_point_change_to_the_top_eV": 0.0, "rev-vdW-DF2_prefactor_over_the_top_at_300_°C_per_s": "8.2e+11", "log10_rate_constant_per_s": {"rev-vdW-DF2": [-7.3, -4.0, -1.6], "r²SCAN+rVV10": [-7.4, -4.0, -1.7], "optB88-vdW": [-7.4, -4.1, -1.7], "RPBE": [-10.8, -6.8, -4.0], "range": [3.5, 2.8, 2.4], "range_without_RPBE": [0.1, 0.1, 0.1]}}}, "in_rev-vdW-DF2": {"apart": {"cyclo[CH(O)CHCH2CH2CHCH]*": "O to 1 Rh; C to 1 Rh (×3)", "chd*": "C to 1 Rh (×4)", "O*": "O to 2 Rh"}, "along_the_path": {"before": {"eV_against_the_top_on_the_structures_mesh": -0.3, "parting_O1–C2_Å": 1.47, "bonded": "O to 3 Rh; C to 1 Rh (×3)"}, "top": {"eV_against_the_top_on_the_structures_mesh": 0.0, "parting_O1–C2_Å": 1.89, "bonded": "O to 3 Rh; C to 1 Rh (×3)"}, "after": {"eV_against_the_top_on_the_structures_mesh": -1.26, "parting_O1–C2_Å": 2.96, "bonded": "O to 3 Rh; C to 1 Rh (×4)"}}, "at_the_top": {"bonds_to_the_slab_Å": {"O1–Rh(s)": [2.04, 2.07, 2.08], "C4–Rh(s)": [2.17], "C6–Rh(s)": [2.15], "C14–Rh(s)": [2.1]}, "own_bonds_Å": {"C2–C4": 1.45, "C4–C6": 1.43, "C6–C8": 1.51, "C8–C11": 1.53, "C2–C14": 1.47, "C11–C14": 1.53}, "bader_charge_e": -0.65, "bader_charges_e": {"O1": -0.78, "C2": 0.13, "C4": -0.09, "C6": -0.08, "C8": 0.05, "C11": 0.05, "C14": -0.1}, "work_function_eV": {"clean": 5.15, "with_it": 4.31}, "d_band_centre_of_the_bonded_atoms_when_clean_eV": -1.76, "largest_move_of_a_slab_atom_Å": 0.09, "wavenumbers_cm-1": "318i 83 143 154 199 217 325 347 371 414 425 499 515 605 723 779 805 851 876 895 926 971 994 1046 1062 1077 1132 1153 1183 1247 1299 1307 1333 1363 1392 1417 1425 2860 2870 2928 2964 2978 2998 3028 3053", "structure_Å": "O1 0.00 0.00 0.16; C2 -0.56 -0.68 1.84; H3 0.02 0.15 2.27; C4 0.01 -2.01 1.93; H5 1.10 -2.09 2.03; C6 -0.81 -3.15 2.21; H7 -0.29 -4.06 2.51; C8 -2.22 -3.00 2.74; H9 -2.29 -3.52 3.71; H10 -2.93 -3.52 2.07; C11 -2.64 -1.53 2.92; H12 -2.29 -1.19 3.92; H13 -3.73 -1.43 2.92; C14 -2.03 -0.59 1.87; H15 -2.38 0.45 2.00; Rh(s) -1.34 0.55 -1.32; Rh(s) 0.82 -1.19 -1.33; Rh(s) 1.18 1.44 -0.66; Rh(s) -0.62 -2.95 0.08; Rh(s) -2.78 -1.24 0.02"}}, "run_times": ["a search for a fragment's poses with the learned potential PET-MAD (87 atoms): 669 s on 16 vCPUs (AMD EPYC).", "a search for a step's saddles with the learned potential PET-MAD (87 atoms): 722 s on 16 vCPUs (Intel Xeon).", "rev-vdW-DF2 search for a saddle and its ends in our DFT code, with the learned potential PET-MAD choosing the steps (87 atoms): 1,768 s on 16 vCPUs (Intel Xeon).", "rev-vdW-DF2 relaxation of a slab in our DFT code (72 atoms): 34 s on 16 vCPUs (AMD EPYC).", "rev-vdW-DF2 single point on a slab in our DFT code, with a search for lower electronic states, 3 runs (72 to 87 atoms): 25 to 1,150 s each on 16 vCPUs (AMD EPYC, Intel Xeon).", "r²SCAN+rVV10 single point on a slab in our DFT code, with a search for lower electronic states, 2 runs (72 to 87 atoms): 122 to 277 s each on 16 vCPUs (AMD EPYC, Intel Xeon).", "optB88-vdW single point on a slab in our DFT code, with a search for lower electronic states, 2 runs (72 to 87 atoms): 38 to 66 s each on 16 vCPUs (AMD EPYC).", "RPBE single point on a slab in our DFT code, with a search for lower electronic states, 2 runs (72 to 87 atoms): 29 to 296 s each on 16 vCPUs (AMD EPYC, Intel Xeon).", "searches for saddles and their ends with a learned potential, and not DFT (87 atoms): 37 s on one shared H100.", "rev-vdW-DF2 force constants of an adsorbate by finite differences in our DFT code, 3 runs (87 atoms): 563 to 2,159 s each on 16 vCPUs (AMD EPYC, Intel Xeon)."]}